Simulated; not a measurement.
{"formula": "Tl2SeO4", "space_group": "P2_12_12_1", "property": "elastic stiffness", "method": {"name": "r²SCAN, from the stresses under strains of about 1% with the atoms relaxed, at 0 K", "program": "dft", "known_error": "In our tests of r²SCAN on semiconductors and insulators without moments, the bulk modulus was typically 6% from the measured one (167 crystals), and the shear modulus 4%, mostly too high (57)."}, "notes": ["The constants are the independent ones, in Voigt's notation, with x along a and y in the plane of a and b.", "The first three moduli are a polycrystal's, as Hill's means of Reuss's and Voigt's bounds, and they give the sound speeds and the Debye temperature. The hydrostatic bulk modulus is a single crystal's, in the limit of zero pressure. The minimum conductivity is Cahill's estimate of what vibrations alone would carry in the same solid fully disordered, at high temperature, and isn't the crystal's.", "An elastically stable crystal can still have unstable vibrations.", "The values leave out spin–orbit coupling.", "The remaining notes are on the crystal's structure and ground state.", "The gap in r²SCAN is typically 20 to 30% too narrow, by our tests.", "With spin–orbit coupling a gap in r²SCAN is usually too narrow, so it needn't be nearer the real one than the gap without."], "caution": "The crystal's structure or ground state is in some doubt; see the notes after the results.", "structure": {"cell": {"a": 6.325, "b": 7.905, "c": 10.629}, "sites": [["Tl", "4a", 0.0256, 0.0768, 0.0801], ["Tl", "4a", 0.0262, 0.2431, 0.7148], ["Se", "4a", 0.0095, 0.5461, 0.0843], ["O", "4a", 0.0513, 0.9487, 0.5492], ["O", "4a", 0.0781, 0.7429, 0.0519], ["O", "4a", 0.1976, 0.0378, 0.3207], ["O", "4a", 0.2102, 0.4501, 0.1532]], "relaxed_in": "r²SCAN", "starting_structure": "a calculated one from the Materials Project"}, "values": {"bulk_modulus_GPa": 25.3, "shear_modulus_GPa": 9.5, "young_modulus_GPa": 25.3, "poisson_ratio": 0.33, "elastically_stable": true, "elastic_constants_GPa": {"C11": 37.9, "C12": 16.7, "C13": 21.9, "C22": 38.3, "C23": 18.9, "C33": 36.4, "C44": 10.3, "C55": 9.9, "C66": 9.4}, "density_g_per_cm3": 6.9, "hydrostatic_bulk_modulus_GPa": 25.3, "bulk_modulus_bounds_GPa": [25.3, 25.3], "shear_modulus_bounds_GPa": [9.4, 9.6], "universal_anisotropy_index": 0.09, "bulk_over_shear_modulus": 2.66, "young_moduli_along_x_y_z_GPa": [23.7, 27.3, 21.0], "linear_compressibilities_along_x_y_z_per_TPa": [13.0, 14.4, 12.2], "longitudinal_sound_speed_km_per_s": 2.35, "transverse_sound_speed_km_per_s": 1.17, "mean_sound_speed_km_per_s": 1.32, "debye_temperature_K": 147, "minimum_lattice_thermal_conductivity_W_per_m_K": 0.37}, "measured": ["Measured on Tl2SeO4 (Pnma): density 6.875 g/cm³.", "Measured on Tl2SeO4 (Pnma): density 7.043 g/cm³."], "ground_state": {"method": "r²SCAN", "program": "dft", "energy_above_hull_meV_per_atom": 0, "magnetic_order": "none"}, "notes_on_the_results": {"notes": ["The remaining notes are on the crystal's structure and ground state.", "The ground state's band edges weren't searched for again with spin–orbit coupling, so its gap with that may be too wide."]}, "run_times": {"this_property": ["r²SCAN relaxation in a fixed cell for the elastic constants, 7 runs (28 atoms, 36 k-points): from 18 s (1 step) to 93 s (6 steps) on 16 vCPUs, summing to 7.0 min."]}}